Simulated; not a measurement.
{"formula": "MgHg2Te3", "space_group": "Cc", "property": "orbital make-up of the electronic states", "method": {"name": "r²SCAN+rVV10, with Löwdin's projections of the states", "program": "our DFT code", "known_error": "In our tests on 61 crystals, our DFT code and VASP agreed within 0.05 eV on a centre and 1 point on a share nine times in ten, but another choice of orbitals often changes a share by 10 to 60% of itself, and typically moves a centre by 0.1 eV, or by 0.3 for an early metal's d and 0.7 for a metal's p."}, "notes": ["Our DFT code projects the states on free atoms' orbitals, made orthogonal by Löwdin's method, and our own script averages over energy, so counts and shares are approximate.", "A shell's centre is the mean energy of the middle 80% of its filled states, over all its element's atoms, and its marks are the means around their 10% and 90% points. Its count includes its share of the bonds, so a formally empty shell has one too.", "Energies are from the valence-band top, and states are counted down to −17 eV. A shell may have gaps between its marks, so its centre is a mean and needn't be a level. Weight in a distant band can pull a mark far out, and the centre too.", "The shares of the highest filled and the lowest empty state are means over any states that are degenerate with them. Those within 0.3 eV can differ, since a flatter band nearby can outweigh that state.", "These states are calculated without spin–orbit coupling, which would split Hg 5d and Te 5p, and could mix or swap the make-up of the band edges.", "The remaining notes are on the crystal's structure and ground state.", "The ground state's two gaps alone don't show whether spin–orbit coupling has inverted the bands.", "Without spin–orbit coupling, a narrow gap in r²SCAN+rVV10 of a compound of Sb, Te, Hg or Tl can be too wide as well as too narrow.", "With spin–orbit coupling a gap in r²SCAN+rVV10 is usually too narrow, unless the bands are inverted, so it needn't be nearer the real one than the gap without."], "caution": "Some of these results are doubtful; see the notes after them.", "values": {"filled_shells": {"Hg 5d": {"electrons_per_atom": 10.0, "centre_eV": -6.72, "lower_mark_eV": -7.0, "upper_mark_eV": -6.0}, "Te 5s": {"electrons_per_atom": 1.9, "centre_eV": -10.97, "lower_mark_eV": -11.3, "upper_mark_eV": -7.8}, "Te 5p": {"electrons_per_atom": 5.0, "centre_eV": -2.08, "lower_mark_eV": -5.1, "upper_mark_eV": -0.7}}, "shares_within_0.3_eV_of_the_valence_band_top_percent": {"Te 5p": 90, "Hg 5d": 7, "the rest": 3}, "shares_within_0.3_eV_of_the_conduction_band_bottom_percent": {"Te 5p": 22, "Te 5s": 21, "Hg 5d": 1, "the rest": 57}, "shares_of_the_highest_filled_state_percent": {"Te 5p": 91, "Hg 5d": 7, "the rest": 2}, "shares_of_the_lowest_empty_state_percent": {"Te 5s": 26, "Te 5p": 10, "the rest": 64}}, "structure": {"cell": {"a": 7.952, "b": 13.766, "c": 7.975, "beta": 109.62}, "sites": [["Mg", "4a", 0, 0.0834, 0], ["Hg", "4a", 0.0018, 0.4177, 1.0023], ["Hg", "4a", 0.0038, 0.2487, 0.5044], ["Te", "4a", 0.3724, 0.0844, 0.1258], ["Te", "4a", 0.3805, 0.2517, 0.6277], ["Te", "4a", 0.3799, 0.4198, 0.1303]], "relaxed_in": "r²SCAN+rVV10", "starting_structure": "a calculated one from the Open Quantum Materials Database"}, "ground_state": {"method": "r²SCAN+rVV10", "program": "our DFT code", "energy_above_hull_meV_per_atom": 13, "magnetic_order": "none"}, "notes_on_the_results": {"notes": ["At the conduction-band bottom the band is so light that few k-points lie near it, so the shares within 0.3 eV of it may be off by 10 points.", "The rest of the states lies in shells that aren't named, such as most elements' outer s, or in no orbital, as between the atoms. At the conduction-band bottom it is so large that the named shells are a poor description. Most metals' empty p shells aren't projected on, so their neighbours' counts and shares take in part of that weight."]}, "run_times": {"this_property": ["Our DFT code, r²SCAN+rVV10 single point with density of states (12 atoms, 100 k-points, 648-point k-mesh for the density of states): 66 s on 16 vCPUs (AMD EPYC)."]}}